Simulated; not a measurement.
{"property": "formation energy and charge levels of a defect in a 2D semiconductor or insulator", "host": "monolayer InSe (GaSe type)", "formula": "InSe", "defect": "an adatom of Ni", "symbol": "Ni_ad", "series": ["Adatoms on monolayer InSe, with what is put in changing", "Monolayers with Ni as an adatom, with the host changing"], "method": "Plane-wave PAW DFT in our DFT code, on a free-standing monolayer that repeats only in its plane, with no symmetry and no vibrations. r²SCAN+rVV10 made 125 rough relaxations in a cell of 36 sites at one k-point, from different sites, remade bonds, random moves and net spins, and from the lowest neutral shapes among 120 relaxations in the learned potential PET-MAD and in another. r²SCAN+rVV10 relaxed the lowest few at each charge in the main cell of 144 sites at Γ, and HSE06, which has no dispersion here, relaxed the lowest few of those, and each charge's shape at the next. r²SCAN+rVV10 also tried HSE06's lowest. rev-vdW-DF2 relaxed only r²SCAN+rVV10's lowest, or failing that HSE06's. Each of these three functionals has its own lattice, which is held. Forces were brought under 0.025 eV/Å. The charges from −2 to +2 were tried. The screened hybrid is a single point on HSE06's structure. It is r²SCAN with a share of exact exchange that follows the sheet's calculated screening, from 14% at short range to 100% at long range. Spin–orbit coupling is only in the values that name it, which are single points with any moment along the normal. Each listed charge's lowest state in the main cell was tested by our DFT code's search for lower electronic states. A charged cell is corrected to a lone defect by our own form of the dielectric-slab correction (after Komsa and others, Phys. Rev. X 4, 031044), with r²SCAN+rVV10's static polarisabilities and the far atoms' potentials.", "lab_check_and_known_error": "This kind missed its lab check for levels, sites and ionisation energies, and passed it for the type of doping. The levels were measured by tunnelling in Mo and W dichalcogenides on substrates, while these sheets are free, and are themselves uncertain by 0.1 to 0.35 eV. With spin–orbit shifts added, HSE06's one-electron levels missed 21 measured depths by 0.30 eV on average (14% of the gap, against a mark of 10%), mostly by being shallower, and ordered 87% of clearly different pairs rightly. Its charge transition levels missed 12 by 0.29 eV (15%), the screened hybrid's by 0.27 (14%), and both ordered only 55% rightly. HSE06 had the measured type of doping in 24 of 26 cases, and the site, shape or spin in 10 of 14, some of them measured on thicker crystals, and two hosts' ionisation energies missed by 3% on average. Before doubtful measurements were set aside those were 25 of 29, 10 of 15 and, for three hosts, 6%. No formation energy was checked against a measurement. In r²SCAN+rVV10, and mostly in Mo and W dichalcogenides, a cell about twice as large moved formation energies and levels by 0.02 eV on average (under 1% of the mean energy or gap), though a shallow carrier's can move by 0.2. In that functional VASP repeated 49 formation energies to 0.02 eV on average (0.7% of their mean size), and 99 levels to under 0.01 eV (0.3% of the gap). In 59 cases from across this kind, a search with three times the starts found an HSE06 state that was over 0.1 eV lower (4% of a typical gap) at 10 of 195 charges, by up to 0.85 eV, though at none in a Mo or W dichalcogenide.", "definitions": "A defect counts as named while its guests stay near their sites and no other atom leaves its own by most of a bond. Other defects of the same atoms, such as swaps, weren't searched in full. Charge transition levels are thermodynamic, between the lowest shapes and spins found at each charge, and include the weakly screened energy of charging a sheet in vacuum. Of the band gaps, only the screened hybrid's and G₀W₀'s have that energy too, so a level just beyond another method's edge (a negative depth) can be inside a free sheet's gap. The screened hybrid's depths can be a few tenths of an eV too large, as its gap is mostly wider than G₀W₀'s and lacks spin–orbit coupling. A substrate or a dielectric would narrow the gap, and make donors and acceptors shallower. A carrier spreads over the cell if its mean weight on the outer half of the atoms is over 60% of that on all. A charge that is only such a carrier isn't counted, and a method that doesn't hold a charge has no value for its levels. A defect that is positive at mid-gap acts as a donor, and one that is negative as an acceptor, while a neutral one may still be a deep trap. There two charges are given where a level lies within 0.1 eV, and a neutral defect's spread carrier counts as given up. The screening length is 2π times the in-plane polarisability. One-electron levels are Kohn–Sham eigenvalues above that method's valence band, aligned by the far atoms with no charge correction. They're among the ten bands on either side of the last filled one, less those that spread over the cell. Without spin or spin–orbit coupling each holds two electrons. HSE06's solid reservoirs have r²SCAN+rVV10's cells, which are scaled to its own minimum unless they hold layers, chains or molecules. In a limit that is rich in one of the host's elements, the monolayer sets the other's, and no further compound is considered. A method in which the monolayer is unstable against its elements has no such limits. Heights count from the bent sheet, and nearest atoms are in Å from the defect's middle, with z along the normal. Moments are Hirshfeld's. A small v is a vacancy.", "notes": ["The functionals differ over magnetic metals, and HSE06 suits them least, so formation energies from metallic Ni are less sure, though the levels don't rest on that. In HSE06, r²SCAN+rVV10 and rev-vdW-DF2 that metal has 0.9, 0.7 and 0.6 μB, and a cohesion of 3.4, 4.8 and 4.9 eV an atom.", "In HSE06 and r²SCAN+rVV10 neutral Ni_ad is metastable, since the same atoms are lower as another defect, which is described at the end. No barrier between them was calculated, and no other neutral value is of that form.", "Ni_ad(0) has another spin within 0.05 eV in HSE06, so its spin is undecided.", "Ni_ad(0) has opposed moments in HSE06, which favours them, so it may be a broken-symmetry stand-in for the true spin state. Its largest moment is 0.9 μB there, and 0.9 in r²SCAN+rVV10.", "Ni_ad(-1) is counted, in r²SCAN+rVV10 and the runs that start from it, with another shape. There: One Ni lies 2.53 Å from the sheet's middle plane, in a hollow, with 2 Se at 2.25 Å and 3 In at 2.46, 2.75 and 2.82 Å. Of the host's atoms, these have drawn together: In–In from 4.01 to 3.19 Å. Of the host's atoms, these have drawn apart: In–Se from 2.64 to 3.43 Å.", "At the charge 0 the atoms ended as another defect than HSE06's, or didn't settle, in rev-vdW-DF2, so those values are left out.", "At the charge -1 the atoms ended as another defect than HSE06's, or didn't settle, in rev-vdW-DF2, so those values are left out.", "In HSE06 the level to the charge -2 lies well inside the conduction band, and isn't listed."], "host_values": {"lattice_constants_Å": {"HSE06": [4.039], "r²SCAN+rVV10": [4.007], "rev-vdW-DF2": [4.049]}, "bonds_in_HSE06_Å": {"In–Se": [2.65], "In–In": [2.8]}, "band_gap_eV": {"HSE06": 2.27, "screened hybrid": 3.18, "r²SCAN+rVV10": 2.07, "rev-vdW-DF2": 1.46, "r²SCAN+rVV10 with spin–orbit coupling": 2.05, "G₀W₀ from r²SCAN, on HSE06's structure": 3.02}, "valence_band_from_the_vacuum_eV": {"HSE06": -6.43, "screened hybrid": -6.95, "r²SCAN+rVV10": -6.27, "rev-vdW-DF2": -6.16, "r²SCAN+rVV10 with spin–orbit coupling": -6.24}, "static_screening_length_in_r²SCAN+rVV10_Å": 40.1, "carriers_trapped_by_the_perfect_sheet": {"about": "In the same cells and methods, the sheet with no defect was searched for a pair of holes or of electrons that traps itself, from joined atoms and broken bonds, and in HSE06 for a single carrier, from a few distortions. A positive depth means that they are lower trapped than in the band, and a negative one that the state is metastable. No barrier to trapping was calculated, and none of this was checked against a measurement.", "states": [{"carriers": "a hole", "structure_in_HSE06": "No bond is made or broken. The largest moment is 0.09 μB, on Se.", "transition": "(+1/0)", "above_the_valence_band_eV": {"HSE06": -0.24, "screened hybrid": 0.2}}, {"carriers": "two holes", "structure_in_HSE06": "One In lies 1.09 Å outwards from a site of In, with 3 Se at 2.52 Å. One In lies 1.09 Å outwards from a site of In, with 3 Se at 2.52 Å. Those two sites are 2.80 Å apart, one above the other.", "transition": "(+2/0)", "above_the_valence_band_eV": {"HSE06": -0.41, "screened hybrid": -0.05, "r²SCAN+rVV10": -0.74}}]}, "formation_energy_eV_per_formula_unit": {"HSE06": -1.29, "r²SCAN+rVV10": -1.2, "rev-vdW-DF2": -0.89}}, "formation_energy_when_neutral_eV": {"caution": "Some of these results are doubtful; see the notes after them.", "from fcc Ni": {"HSE06": 1.92, "r²SCAN+rVV10": 2.69}, "notes_on_the_results": {"caution": ["In HSE06 the neutral adatom has moved one of the sheet's atoms 1.4 Å off its site, so this isn't a plain adatom's value. At the charge 0 the same atoms were 0.5 eV lower as another defect, in HSE06, which isn't counted."]}}, "energy_released_as_the_free_neutral_atom_joins_the_sheet_eV": {"HSE06": 1.44, "r²SCAN+rVV10": 2.15}, "charge_with_the_Fermi_level_at_mid_gap": {"HSE06": "+1", "screened hybrid": "+1", "r²SCAN+rVV10": "+1"}, "charges_stable_within_the_gap": {"HSE06": [1, 0, -1], "screened hybrid": [1, 0, -1]}, "charge_transition_levels": [{"transition": "(+2/+1)", "caution": "Some of these results are doubtful; see the notes after them.", "from_the_vacuum_eV": {"HSE06": -7.02, "screened hybrid": -7.01, "r²SCAN+rVV10": -7.12, "rev-vdW-DF2": -7.28, "r²SCAN+rVV10 with spin–orbit coupling": -7.11}, "above_the_valence_band_eV": {"HSE06": -0.58, "screened hybrid": -0.06, "r²SCAN+rVV10": -0.85, "rev-vdW-DF2": -1.13, "r²SCAN+rVV10 with spin–orbit coupling": -0.87}, "below_the_conduction_band_eV": {"HSE06": 2.85, "screened hybrid": 3.24, "r²SCAN+rVV10": 2.92, "rev-vdW-DF2": 2.59, "r²SCAN+rVV10 with spin–orbit coupling": 2.92}, "notes_on_the_results": {"caution": ["In HSE06 and the screened hybrid the perfect sheet's own level for trapped holes is deeper than this one or within 0.2 eV of it, so in this step the defect holds them little better, if at all. At the charge +2 the carrier is lower when spread over the cell in r²SCAN+rVV10, where a higher state that holds it is counted."]}}, {"transition": "(+1/0)", "caution": "Some of these results are doubtful; see the notes after them.", "from_the_vacuum_eV": {"HSE06": -4.75, "screened hybrid": -4.82, "r²SCAN+rVV10": -4.75, "r²SCAN+rVV10 with spin–orbit coupling": -4.75}, "above_the_valence_band_eV": {"HSE06": 1.68, "screened hybrid": 2.13, "r²SCAN+rVV10": 1.51, "r²SCAN+rVV10 with spin–orbit coupling": 1.49}, "below_the_conduction_band_eV": {"HSE06": 0.59, "screened hybrid": 1.05, "r²SCAN+rVV10": 0.56, "r²SCAN+rVV10 with spin–orbit coupling": 0.56}, "notes_on_the_results": {"caution": ["In HSE06 the neutral adatom has moved one of the sheet's atoms 1.4 Å off its site, so this level may join two forms. At the charge 0 the same atoms were 0.5 eV lower as another defect, in HSE06, which isn't counted."]}}, {"transition": "(0/-1)", "caution": "Some of these results are doubtful; see the notes after them.", "from_the_vacuum_eV": {"HSE06": -4.41, "screened hybrid": -4.45, "r²SCAN+rVV10": -4.7, "r²SCAN+rVV10 with spin–orbit coupling": -4.7}, "above_the_valence_band_eV": {"HSE06": 2.02, "screened hybrid": 2.5, "r²SCAN+rVV10": 1.57, "r²SCAN+rVV10 with spin–orbit coupling": 1.54}, "below_the_conduction_band_eV": {"HSE06": 0.25, "screened hybrid": 0.68, "r²SCAN+rVV10": 0.5, "r²SCAN+rVV10 with spin–orbit coupling": 0.51}, "notes_on_the_results": {"caution": ["In HSE06 the neutral adatom has moved one of the sheet's atoms 1.4 Å off its site, so this isn't a plain adatom's value. At the charge -1, r²SCAN+rVV10 has another shape or spin than HSE06, and rev-vdW-DF2 starts from that. At the charge 0 the same atoms were 0.5 eV lower as another defect, in HSE06, which isn't counted."]}}], "agreement_of_the_methods": "HSE06 and r²SCAN+rVV10 agree on the sign of the formation energy from the elements, and span 0.77 eV, or 29% of the largest. HSE06, screened hybrid and r²SCAN+rVV10 agree on its charge at mid-gap. From the vacuum, the 4 functionals' (+2/+1) levels span 0.27 eV, or 12% of HSE06's gap. From the vacuum, the 3 functionals' (+1/0) levels span 0.07 eV, or 3% of HSE06's gap. From the vacuum, the 3 functionals' (0/-1) levels span 0.29 eV, or 13% of HSE06's gap.", "states": [{"charge": 2, "method": "HSE06", "net_spin_μB": 2, "structure": "One Ni lies 0.94 Å beyond the sheet's outer plane of atoms, in a hollow, with 3 Se at 2.40 Å.", "largest_moments_μB": ["Ni 1.58", "Se 0.08", "Se 0.08", "Se 0.08"], "Bader_charges_e": ["Ni +0.81"], "one_electron_levels_in_the_gap_eV": {"HSE06": ["2.00: up, empty, 43% on In, 43% on Se, 14% on Ni", "1.06 (×2): down, empty, 70% on Ni, 19% on Se, 11% on In", "2.08: down, empty, 49% on Se, 44% on In, 8% on Ni"], "r²SCAN+rVV10 with spin–orbit coupling": ["0.31 (×2): empty", "1.75: empty", "1.85: empty"]}, "charge_correction_eV": 2.78, "nearest_atoms": ["Ni 0.00 0.00 3.46", "Se 0.00 -2.20 2.51", "Se 1.91 1.10 2.51", "Se -1.91 1.10 2.52", "In 2.13 -1.23 1.16", "In 0.00 2.46 1.16", "In -2.13 -1.23 1.16"], "next_states_found": [{"higher_by_eV": {"HSE06": 0.17}, "net_spin_μB": 2, "structure": "One Ni lies 1.06 Å beyond the sheet's outer plane of atoms, in line with a site of In along the normal, with 3 Se at 2.41 Å and 1 In at 2.80 Å. The sheet bends by 0.2 Å across the cell."}, {"higher_by_eV": {"HSE06": 1.06}, "net_spin_μB": 0, "structure": "One Ni lies 0.26 Å beyond the sheet's outer plane of atoms, in a hollow, with 3 Se at 2.22 and 2.30 (×2) Å and 2 In at 2.79 Å."}]}, {"charge": 1, "method": "HSE06", "net_spin_μB": 1, "structure": "One Ni lies 0.21 Å beyond the sheet's outer plane of atoms, in a hollow, with 3 Se at 2.35 and 2.41 (×2) Å and 3 In at 2.81 (×2) and 2.91 Å.", "largest_moments_μB": ["Ni 0.90"], "Bader_charges_e": ["Ni +0.37"], "one_electron_levels_in_the_gap_eV": {"HSE06": [], "r²SCAN+rVV10 with spin–orbit coupling": ["0.89: empty"]}, "charge_correction_eV": 0.68, "nearest_atoms": ["Ni 0.00 0.00 2.84", "Se 2.03 1.17 2.71", "Se -0.09 -2.40 2.68", "Se -2.12 1.13 2.68", "In 2.02 -1.25 1.35", "In -0.08 2.38 1.35", "In -2.17 -1.25 1.35"], "next_states_found": [{"higher_by_eV": {"HSE06": 0.08}, "net_spin_μB": 1, "structure": "One Ni lies 0.98 Å beyond the sheet's outer plane of atoms, in line with a site of In along the normal, with 3 Se at 2.46 Å and 1 In at 2.58 Å."}]}, {"charge": 0, "method": "HSE06", "net_spin_μB": 0, "structure": "One In lies 0.74 Å inwards and 1.14 Å sideways from a site of In, with 1 Ni at 2.57 Å, 3 In at 2.77 and 3.24 (×2) Å and 2 Se at 2.86 Å. From it, that site's other neighbours are 1 Se at 4.43 Å. One Ni lies 1.41 Å outwards and 0.26 Å sideways from a site of In, with 3 Se at 2.35 and 2.44 (×2) Å and 1 In at 2.57 Å.", "largest_moments_μB": ["Ni 0.95", "In -0.29", "In -0.14", "Se -0.09", "In -0.05", "In -0.05"], "Bader_charges_e": ["In +0.39", "Ni +0.39"], "one_electron_levels_in_the_gap_eV": {"HSE06": ["2.06: up, empty, 60% on In, 40% on Se", "1.28: down, filled, 61% on In, 37% on Se"], "r²SCAN+rVV10 with spin–orbit coupling": ["0.04 (×2): filled", "0.08: filled", "0.14: filled", "0.22: filled", "1.15: filled", "1.63: empty", "1.71: empty"]}, "nearest_atoms": ["In 0.00 -0.84 0.60", "Ni 0.00 0.55 2.77", "Se 0.00 2.89 2.98", "Se -1.97 -0.89 2.68", "Se 1.97 -0.88 2.68", "In 0.00 0.35 -1.90", "In 2.01 -3.27 1.38", "In -2.01 -3.27 1.37", "In 2.03 -3.18 -1.45", "In -2.02 -3.18 -1.45", "In 3.98 0.30 1.38", "In -3.97 0.30 1.38", "In -1.95 3.77 1.46", "In 1.95 3.77 1.46", "Se 2.13 -0.93 -2.86", "Se -2.12 -0.93 -2.86"], "next_states_found": [{"higher_by_eV": {"HSE06": 0.0}, "net_spin_μB": 2, "structure": "One In lies 0.74 Å inwards and 1.14 Å sideways from a site of In, with 1 Ni at 2.57 Å, 3 In at 2.77 and 3.24 (×2) Å and 2 Se at 2.85 Å. From it, that site's other neighbours are 1 Se at 4.44 Å. One Ni lies 1.40 Å outwards and 0.27 Å sideways from a site of In, with 3 Se at 2.35 and 2.45 (×2) Å and 1 In at 2.57 Å."}, {"higher_by_eV": {"HSE06": 0.15}, "net_spin_μB": 0, "structure": "One Ni lies 0.54 Å beyond the sheet's outer plane of atoms, in line with a site of In along the normal, with 3 Se at 2.27 and 2.41 (×2) Å and 1 In at 2.31 Å. Of the host's atoms, these have drawn apart: In–Se from 2.65 to 3.25 Å."}]}, {"charge": -1, "method": "HSE06", "net_spin_μB": 1, "structure": "One In lies 0.52 Å from the sheet's middle plane, with 1 Ni at 2.63 Å, 3 In at 2.78 and 3.14 (×2) Å and 2 Se at 3.00 Å. One Ni lies 1.23 Å outwards and 0.19 Å sideways from a site of In, with 3 Se at 2.37 and 2.44 (×2) Å and 1 In at 2.63 Å. From it, that site's other neighbours are 1 In at 4.25 Å.", "largest_moments_μB": ["Ni 0.96"], "Bader_charges_e": ["In +0.31", "Ni +0.38"], "one_electron_levels_in_the_gap_eV": {"HSE06": ["0.08 (×2): up, filled, 62% on Se, 34% on In", "1.35: up, filled, 60% on In, 39% on Se", "0.05: down, filled, 60% on Se, 29% on In, 11% on Ni", "0.09: down, filled, 63% on Se, 32% on In, 5% on Ni", "0.28: down, filled, 36% on Ni, 36% on Se, 27% on In", "1.35: down, filled, 60% on In, 38% on Se"], "r²SCAN+rVV10 with spin–orbit coupling": ["0.01 (×2): filled", "0.05 (×2): filled", "0.23: filled", "0.27: filled", "0.48 (×2): filled", "0.55 (×2): filled", "0.66 (×2): filled", "0.85: filled", "0.89: filled", "1.64: filled"]}, "charge_correction_eV": 0.68, "nearest_atoms": ["In 0.00 -1.00 0.50", "Ni 0.00 0.59 2.59", "Se 0.00 2.95 2.88", "Se 2.00 -0.80 2.72", "Se -2.00 -0.79 2.73", "In 0.00 0.75 -1.66", "In -2.06 -3.17 1.43", "In 2.07 -3.17 1.43", "In -2.03 -3.05 -1.38", "In 2.03 -3.05 -1.38", "Se 2.06 -0.79 -2.76", "Se -2.06 -0.79 -2.76", "In 1.92 3.85 1.36", "In -1.92 3.85 1.36", "In 3.95 0.39 1.39", "In -3.95 0.39 1.39", "Se 0.00 -4.33 2.65"], "next_states_found": [{"higher_by_eV": {"HSE06": 0.04}, "net_spin_μB": 1, "structure": "One In lies 0.84 Å inwards and 1.32 Å sideways from a site of In, with 1 Ni at 2.59 Å, 3 In at 2.79 and 3.16 (×2) Å and 2 Se at 3.12 Å. From it, that site's other neighbours are 1 Se at 4.28 Å. One Ni lies 1.43 Å outwards from a site of In, with 3 Se at 2.38 and 2.42 (×2) Å and 1 In at 2.59 Å."}, {"higher_by_eV": {"HSE06": 0.17}, "net_spin_μB": 1, "structure": "One In lies 0.07 Å inwards and 1.20 Å sideways from a site of In, with 2 Se at 2.73 and 2.76 Å, 1 Ni at 2.77 Å and 2 In at 2.82 Å. From it, that site's other neighbours are 1 Se at 4.56 Å. One Ni lies 1.67 Å outwards and 1.29 Å sideways from a site of In, with 2 Se at 2.25 Å and 1 In at 2.77 Å. Of the host's atoms, these have drawn apart: In–Se from 2.65 to 3.75 Å. The sheet bends by 0.3 Å across the cell."}]}], "lowest_neutral_shapes_of_the_search": [{"method": "r²SCAN+rVV10, roughly, in the small cell", "above_the_lowest_eV": 0.0, "net_spin_μB": 0, "structure": "One Ni lies 0.47 Å beyond the sheet's outer plane of atoms, in line with a site of In along the normal, with 3 Se at 2.24, 2.32 and 2.43 Å and 1 In at 2.31 Å. Of the host's atoms, these have drawn apart: In–Se from 2.64 to 3.34 Å."}, {"method": "r²SCAN+rVV10, roughly, in the small cell", "above_the_lowest_eV": 0.35, "net_spin_μB": 2, "structure": "One In lies 0.73 Å inwards and 1.06 Å sideways from a site of In, with 1 Ni at 2.49 Å, 3 In at 2.77, 3.23 and 3.26 Å and 2 Se at 2.95 and 3.02 Å. From it, that site's other neighbours are 1 Se at 4.11 Å. One Ni lies 1.48 Å outwards and 0.17 Å sideways from a site of In, with 3 Se at 2.30, 2.35 and 2.40 Å and 1 In at 2.49 Å."}], "the_same_neutral_atoms_as_another_defect": {"lower_by_eV": {"HSE06": 0.49, "r²SCAN+rVV10": 1.01}, "method": "HSE06", "net_spin_μB": 0, "structure": "One Ni lies 2.42 Å from the sheet's middle plane, in a hollow, with 3 Se at 2.38 (×2) and 2.41 Å and 3 In at 2.56, 2.58 and 2.60 Å."}, "run_times": ["r²SCAN+rVV10 single point in our DFT code (36 atoms): 12 s on 4 vCPUs (AMD EPYC).", "r²SCAN+rVV10 rough relaxations of the search, up to eight in turn, in our DFT code, 24 runs (37 atoms): 47 to 3,658 s each on 4 vCPUs (AMD EPYC).", "relaxations with a learned potential, and not DFT (37 atoms): 8 s on one shared H100.", "relaxations with the learned potential PET-MAD, and not DFT (37 atoms): 98 s on 16 vCPUs (Intel Xeon).", "r²SCAN+rVV10 single point in our DFT code, 7 runs (144 to 145 atoms): 79 to 371 s each on 16 vCPUs (AMD EPYC).", "r²SCAN+rVV10 relaxation in our DFT code, in which at least one calculation stopped for want of memory, 4 runs (145 atoms): 457 to 769 s each on 16 vCPUs (AMD EPYC).", "r²SCAN+rVV10 relaxation in our DFT code, 4 runs (145 atoms): 22 to 26 s each on one H200.", "r²SCAN+rVV10 relaxation in our DFT code, 17 runs (145 atoms): 157 to 889 s each on 16 vCPUs (AMD EPYC).", "HSE06 single point in our DFT code (144 atoms): 15 s on one H200.", "HSE06 relaxation in our DFT code, 22 runs (145 atoms): 18 to 102 s each on one H200.", "r²SCAN+rVV10 search for a lower electronic state in our DFT code, in which at least one calculation stopped for want of memory, 3 runs (145 atoms): 261 to 619 s each on 16 vCPUs (AMD EPYC).", "r²SCAN+rVV10 search for a lower electronic state in our DFT code, 3 runs (145 atoms): 23 to 33 s each on one H200.", "HSE06 search for a lower electronic state in our DFT code, 6 runs (145 atoms): 62 to 156 s each on one H200.", "HSE06 relaxation in our DFT code, 2 runs (145 atoms): 24 to 31 s each on one H100.", "r²SCAN+rVV10 search for a lower electronic state in our DFT code, 3 runs (145 atoms): 627 to 1,041 s each on 16 vCPUs (AMD EPYC).", "screened hybrid single point in our DFT code (144 atoms): 53 s on one H200.", "screened hybrid single point with a search for a lower electronic state in our DFT code, 5 runs (145 atoms): 94 to 498 s each on one H200.", "rev-vdW-DF2 single point in our DFT code (144 atoms): 48 s on 16 vCPUs (AMD EPYC).", "rev-vdW-DF2 relaxation with a search for a lower electronic state in our DFT code, 5 runs (145 atoms): 289 to 942 s each on 16 vCPUs (AMD EPYC, Intel Xeon).", "r²SCAN+rVV10 spin–orbit single point in our DFT code (144 atoms): 18 s on one H200.", "r²SCAN+rVV10 spin–orbit single point with a search for a lower electronic state in our DFT code, 5 runs (145 atoms): 29 to 85 s each on one H200.", "HSE06 search for a lower electronic state in our DFT code, in which at least one calculation stopped for want of memory (145 atoms): 6,278 s on 16 vCPUs (Intel Xeon).", "HSE06 search for a lower electronic state in our DFT code (145 atoms): 3,263 s on 60 vCPUs (Intel Xeon)."]}